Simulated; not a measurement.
{"material": "amorphous SiO₂/largely crystalline HfO₂ with an oxide layer of Tc", "family": "dipole layers between amorphous silica and largely crystalline hafnia", "design": {"dopant": "Tc", "codopant": null, "share": 50}, "added_cations_1e14_per_cm2": {"Tc": 7.26}, "method": "Learned potentials made this structure. NEP89 quenched the two films, and PET-MAD relaxed them, and then, with every mass set to 25 u, melted the middle of the stack at 5000 K, held it at 3200 K for 4.5 ps, cooled it to 1400 K in 9 ps and then to 100 K, and relaxed it. r²SCAN at 500 eV (PAW, Γ point, dipole correction) then relaxed it for up to 12 steps, towards 0.12 eV/Å. Atoms tagged 0 stayed where the potentials put them, and those tagged 2 moved as one body. The undoped stacks' and crystalline oxides' values were calculated beforehand in the DFT code, with the same PAW files. A threshold shift is the vacuum step of a blank, which is the same stack with a layer of HfO₂, less this stack's. In trials with Tc alone, no chain of bonds joined the silica to the hafnia in 8 of 11 cells. The shift of such a cell is that of two separate faces with the oxide between them, and not of a bonded gate stack.", "check_against_measurements": "This method missed its check: for six elements, differences between mean shifts were 0.32 V off, where 0.25 was allowed and predicting no change gives 0.44. That supports a large change's direction, and not its size. The other quantities are unchecked. No measured shift was compared for Tc.", "limits": "There is no silicon channel, gate metal or fixed charge, and the layer was put at the interface by hand. The potentials have no explicit long-range electrostatics. PET-MAD's energies favour large dipoles more than r²SCAN's do, so it probably exaggerates differences between layers. The slab's free faces can set its gap. The melt's height is fixed by an assumed volume for each oxide, which the added thickness mostly repeats.", "note": "This is one small glass. Its step scatters from glass to glass by 0.6 to 1.2 V, depending on the layer, so only the mean of many is a prediction. A state's shares are as the DFT code divides it among the atoms, and another division would give other shares.", "zero_of_the_shifts": "The blank only adds HfO₂ to HfO₂, which should shift nothing, yet its vacuum step lies 0.26 ± 0.05 V from that of the stack with no layer, for an unknown cause. So the zero of these shifts is unsure by about that much, and those from the blank were mostly more negative than the measured ones.", "r2SCAN": {"vacuum_step_hafnia_less_silica_eV": -0.468, "slab_gap_eV": 0.696, "highest_filled_state_shares": {"O": 0.96, "Si": 0.0, "Hf": 0.04, "Tc": 0.0}, "lowest_empty_state_shares": {"O": 0.49, "Si": 0.0, "Hf": 0.03, "Tc": 0.48}, "threshold_shift_V": -0.416, "largest_force_left_eV_per_angstrom": 0.238, "dopants": {"Tc": {"effective_coordination_number": 3.86, "oxygen_bond_angstrom": 1.716, "share_of_its_oxygens_on_Si": 0.06, "share_of_its_oxygens_on_Hf": 0.31}}, "Si_O_Si_bridges": 47, "oxygens_on_one_Si": 2, "O_O_bonds": 0}, "structure_from_the_learned_potentials": {"cell_angstrom": [10.5, 10.5, 32.0], "elements": "O Si O O O O Si O O O Si O O Si O O Si Si Si O O Si O O O Si Si O Si O O O Si O O Si Si O O Si O Si O Si O O O O Si Si O O Si O O Si O O Si O O O O O O O Si O O O Si O O O Hf O O O O O Hf O O Hf O O Hf O O O Hf O O O Hf O O O Hf O Hf O O O O O O O O O O O Hf O O Hf Hf Hf O O Hf O O Hf Hf Hf Hf Hf Hf Hf O O O Hf Hf Hf O O O O O O Hf O O O O O O O O O Tc Tc O Tc O O O O O O O O O Tc O O O O O O Tc O O Tc Tc O Tc O", "tags": "010010001011001101110100101100110100100110001000000100100001011101101111112212221112112212212112212111222112122222112122222121222111111121111212111111111111111111111111111111111111", "positions_angstrom": [[7.891, 5.193, 6.153], [9.259, 1.824, 10.209], [6.822, 0.282, 7.883], [1.609, 0.13, 7.834], [1.824, 1.474, 10.133], [0.536, 1.276, 5.712], [8.693, 3.921, 6.817], [8.406, 7.182, 7.854], [1.106, 8.006, 11.871], [0.491, 7.145, 7.747], [8.927, 4.69, 9.927], [7.751, 1.877, 9.68], [2.058, 3.404, 5.203], [9.74, 7.282, 8.793], [9.823, 6.056, 9.89], [7.274, 9.213, 9.73], [4.563, 2.6, 8.092], [2.599, 7.595, 11.339], [3.474, 4.784, 11.244], [7.47, 5.114, 10.469], [5.439, 8.671, 7.586], [8.681, 9.43, 10.55], [3.94, 5.146, 5.065], [1.858, 6.798, 5.474], [2.82, 7.537, 9.73], [4.308, 0.776, 5.763], [6.085, 5.852, 10.809], [9.991, 4.804, 18.222], [6.03, 9.64, 8.737], [7.02, 7.79, 5.68], [6.996, 8.217, 14.123], [3.877, 0.875, 11.735], [7.302, 1.797, 8.149], [9.78, 8.673, 9.619], [4.41, 7.724, 5.319], [0.564, 7.515, 6.15], [6.902, 8.402, 12.515], [9.622, 7.086, 5.523], [4.414, 2.258, 5.014], [3.174, 2.019, 10.843], [9.26, 0.4, 11.007], [1.221, 1.483, 8.636], [6.127, 2.892, 8.19], [3.434, 6.524, 5.8], [5.077, 4.773, 11.471], [3.928, 3.719, 7.137], [5.436, 10.142, 5.406], [4.317, 1.161, 7.355], [8.194, 6.815, 6.274], [3.628, 3.622, 5.548], [8.135, 2.38, 6.865], [3.17, 5.002, 9.646], [0.884, 2.815, 6.132], [3.536, 6.479, 7.41], [10.13, 1.53, 8.88], [1.424, 10.497, 6.212], [8.848, 4.271, 8.378], [2.868, 0.084, 5.475], [5.616, 8.594, 5.97], [9.534, 3.368, 10.735], [0.703, 9.109, 5.893], [6.315, 7.063, 11.853], [2.871, 3.359, 11.71], [4.839, 9.969, 9.781], [10.112, 3.799, 6.044], [4.094, 2.462, 9.605], [3.728, 6.386, 8.991], [1.507, 2.741, 7.649], [5.298, 6.476, 9.493], [8.403, 8.679, 11.962], [4.576, 9.95, 11.395], [3.586, 8.759, 11.862], [2.887, 5.854, 23.281], [6.448, 5.751, 23.372], [9.98, 0.559, 25.456], [8.233, 9.942, 25.169], [10.0, 0.685, 23.274], [6.481, 9.62, 26.981], [8.232, 7.219, 24.977], [8.228, 1.969, 24.97], [9.289, 7.936, 20.928], [3.886, 2.617, 18.576], [0.637, 6.478, 20.951], [4.73, 8.473, 26.558], [9.999, 5.743, 23.344], [5.376, 8.558, 19.537], [1.229, 8.475, 26.562], [1.229, 4.696, 25.172], [0.912, 0.206, 17.755], [4.73, 9.943, 25.166], [8.229, 3.22, 26.556], [9.795, 3.934, 14.244], [8.231, 4.694, 25.17], [1.426, 0.443, 20.917], [8.219, 4.958, 22.771], [2.981, 1.928, 26.925], [2.985, 7.179, 26.934], [9.712, 9.823, 19.777], [6.48, 5.808, 25.46], [2.939, 0.622, 23.332], [1.226, 10.197, 22.789], [7.961, 5.653, 16.298], [4.728, 4.695, 25.17], [6.477, 7.18, 26.929], [6.479, 1.928, 26.923], [6.763, 3.165, 22.782], [4.538, 6.89, 21.316], [4.726, 7.22, 24.974], [3.968, 3.338, 22.5], [4.728, 1.969, 24.97], [9.976, 1.926, 26.928], [1.229, 9.944, 25.169], [2.98, 0.559, 25.454], [1.227, 7.222, 24.979], [9.535, 7.366, 19.036], [8.231, 1.627, 22.814], [8.231, 8.472, 26.56], [6.315, 6.851, 20.277], [2.979, 9.621, 26.982], [1.226, 1.971, 24.972], [4.728, 3.22, 26.555], [9.982, 9.619, 26.985], [9.977, 7.177, 26.938], [1.211, 6.869, 22.835], [9.979, 5.81, 25.463], [3.602, 8.548, 20.572], [1.228, 3.222, 26.558], [6.482, 0.557, 25.454], [2.979, 5.81, 25.462], [4.686, 5.13, 22.589], [7.426, 8.662, 20.938], [1.523, 8.546, 19.472], [6.512, 0.633, 23.307], [0.717, 6.479, 18.954], [6.921, 3.066, 20.594], [4.692, 1.538, 22.746], [6.479, 4.368, 26.983], [5.921, 4.83, 20.868], [2.376, 8.511, 22.24], [3.341, 6.956, 18.785], [2.148, 7.718, 14.551], [9.979, 4.367, 26.986], [6.253, 10.286, 20.404], [2.978, 4.368, 26.985], [3.86, 0.959, 16.508], [4.091, 6.244, 16.142], [8.762, 9.618, 16.006], [3.449, 8.842, 16.73], [6.311, 0.182, 15.445], [5.949, 9.692, 12.209], [5.406, 1.759, 20.79], [1.379, 6.813, 16.986], [4.219, 1.035, 18.129], [7.043, 4.688, 17.322], [8.149, 6.269, 21.231], [0.841, 10.236, 19.347], [5.631, 4.241, 16.568], [1.224, 2.986, 16.907], [8.489, 1.529, 13.952], [7.819, 1.068, 20.919], [0.632, 9.934, 13.99], [8.004, 3.1, 16.314], [4.618, 10.013, 21.524], [7.445, 3.562, 18.738], [6.497, 8.405, 16.937], [8.349, 3.112, 14.54], [5.903, 0.568, 18.447], [10.392, 8.562, 22.518], [6.522, 6.01, 18.478], [2.882, 6.116, 11.975], [7.102, 3.902, 13.716], [9.938, 7.487, 14.217], [0.672, 3.513, 18.391], [3.227, 10.406, 19.075], [1.867, 4.509, 19.181], [0.805, 8.296, 13.694], [3.111, 7.237, 17.055], [8.828, 3.386, 21.658], [7.165, 9.254, 15.646], [0.156, 2.176, 19.32]]}, "structure_after_r2SCAN": {"cell_angstrom": [10.5, 10.5, 32.0], "elements": "O Si O O O O Si O O O Si O O Si O O Si Si Si O O Si O O O Si Si O Si O O O Si O O Si Si O O Si O Si O Si O O O O Si Si O O Si O O Si O O Si O O O O O O O Si O O O Si O O O Hf O O O O O Hf O O Hf O O Hf O O O Hf O O O Hf O O O Hf O Hf O O O O O O O O O O O Hf O O Hf Hf Hf O O Hf O O Hf Hf Hf Hf Hf Hf Hf O O O Hf Hf Hf O O O O O O Hf O O O O O O O O O Tc Tc O Tc O O O O O O O O O Tc O O O O O O Tc O O Tc Tc O Tc O", "tags": "010010001011001101110100101100110100100110001000000100100001011101101111112212221112112212212112212111222112122222112122222121222111111121111212111111111111111111111111111111111111", "positions_angstrom": [[7.891, 5.193, 6.153], [9.251, 1.827, 10.211], [6.822, 0.282, 7.883], [1.609, 0.13, 7.834], [1.827, 1.49, 10.131], [0.536, 1.276, 5.712], [8.693, 3.921, 6.817], [8.406, 7.182, 7.854], [1.076, 8.004, 11.818], [0.491, 7.145, 7.747], [8.921, 4.694, 9.926], [7.746, 1.886, 9.678], [2.058, 3.404, 5.203], [9.74, 7.282, 8.793], [9.819, 6.06, 9.89], [7.267, 9.208, 9.73], [4.563, 2.6, 8.092], [2.593, 7.609, 11.326], [3.462, 4.799, 11.249], [7.46, 5.121, 10.457], [5.439, 8.671, 7.586], [8.668, 9.433, 10.546], [3.94, 5.146, 5.065], [1.858, 6.798, 5.474], [2.816, 7.55, 9.721], [4.308, 0.776, 5.763], [6.076, 5.858, 10.803], [9.072, 4.963, 18.126], [6.03, 9.64, 8.737], [7.02, 7.79, 5.68], [6.936, 8.224, 14.133], [3.883, 0.892, 11.73], [7.302, 1.797, 8.149], [9.77, 8.676, 9.618], [4.41, 7.724, 5.319], [0.564, 7.515, 6.15], [6.881, 8.41, 12.518], [9.622, 7.086, 5.523], [4.414, 2.258, 5.014], [3.174, 2.037, 10.843], [9.242, 0.403, 11.01], [1.221, 1.483, 8.636], [6.127, 2.892, 8.19], [3.434, 6.524, 5.8], [5.064, 4.786, 11.467], [3.928, 3.719, 7.137], [5.436, 10.142, 5.406], [4.317, 1.161, 7.355], [8.194, 6.815, 6.274], [3.628, 3.622, 5.548], [8.135, 2.38, 6.865], [3.151, 5.014, 9.652], [0.884, 2.815, 6.132], [3.536, 6.479, 7.41], [10.129, 1.531, 8.886], [1.424, 10.497, 6.212], [8.848, 4.271, 8.378], [2.868, 0.084, 5.475], [5.616, 8.594, 5.97], [9.523, 3.372, 10.737], [0.703, 9.109, 5.893], [6.301, 7.076, 11.84], [2.862, 3.373, 11.713], [4.835, 9.965, 9.779], [10.112, 3.799, 6.044], [4.095, 2.477, 9.606], [3.718, 6.39, 8.99], [1.507, 2.741, 7.649], [5.289, 6.475, 9.486], [8.386, 8.684, 11.963], [4.564, 9.961, 11.392], [3.559, 8.781, 11.86], [1.963, 5.864, 23.085], [5.532, 5.742, 23.177], [9.049, 0.575, 25.263], [7.301, 9.959, 24.976], [9.067, 0.692, 23.084], [5.549, 9.637, 26.788], [7.3, 7.235, 24.784], [7.297, 1.985, 24.777], [8.377, 7.902, 20.767], [3.178, 2.611, 18.137], [-0.234, 6.498, 20.759], [3.798, 8.489, 26.365], [9.07, 5.787, 23.138], [4.444, 8.525, 19.354], [0.298, 8.491, 26.369], [0.297, 4.712, 24.979], [0.121, 0.425, 17.671], [3.798, 9.96, 24.974], [7.298, 3.236, 26.363], [9.604, 4.277, 14.454], [7.299, 4.71, 24.977], [0.52, 0.55, 20.736], [7.299, 4.978, 22.608], [2.05, 1.944, 26.732], [2.053, 7.195, 26.741], [8.822, 9.922, 19.502], [5.548, 5.824, 25.268], [2.017, 0.645, 23.132], [0.301, 10.231, 22.648], [7.318, 5.801, 16.21], [3.796, 4.712, 24.977], [5.545, 7.196, 26.736], [5.547, 1.944, 26.73], [5.718, 3.11, 22.562], [3.656, 6.899, 21.183], [3.794, 7.236, 24.781], [2.995, 3.345, 22.264], [3.796, 1.986, 24.777], [9.045, 1.943, 26.736], [0.298, 9.961, 24.976], [2.048, 0.575, 25.262], [0.295, 7.238, 24.786], [8.733, 7.51, 18.871], [7.291, 1.616, 22.632], [7.3, 8.488, 26.367], [5.409, 6.836, 20.086], [2.047, 9.637, 26.789], [0.295, 1.988, 24.779], [3.797, 3.236, 26.362], [9.05, 9.635, 26.792], [9.046, 7.193, 26.745], [0.301, 6.884, 22.664], [9.048, 5.826, 25.27], [2.732, 8.544, 20.476], [0.296, 3.238, 26.365], [5.55, 0.573, 25.261], [2.047, 5.826, 25.269], [3.76, 5.113, 22.414], [6.532, 8.642, 20.712], [0.641, 8.671, 19.314], [5.59, 0.62, 23.114], [-0.127, 6.513, 18.777], [5.967, 3.061, 20.411], [3.782, 1.578, 22.552], [5.547, 4.384, 26.79], [4.992, 4.834, 20.667], [1.443, 8.548, 22.082], [2.272, 6.863, 18.745], [1.798, 7.648, 14.578], [9.048, 4.384, 26.793], [5.352, 10.275, 20.225], [2.046, 4.384, 26.792], [3.142, 0.732, 16.23], [3.156, 5.873, 16.235], [8.676, 9.306, 16.201], [3.033, 8.579, 16.705], [6.439, 0.218, 15.485], [5.936, 9.702, 12.208], [4.467, 1.736, 20.551], [0.534, 6.964, 16.82], [3.45, 0.981, 17.848], [6.395, 4.75, 17.153], [7.251, 6.241, 21.027], [-0.046, 10.312, 19.213], [5.129, 4.212, 16.225], [0.154, 2.943, 16.747], [8.661, 1.711, 14.154], [6.898, 1.059, 20.727], [0.037, 9.662, 13.939], [7.686, 3.28, 16.351], [3.738, 9.99, 21.378], [6.612, 3.594, 18.59], [6.193, 8.425, 16.926], [8.248, 3.282, 14.62], [5.112, 0.501, 18.242], [9.476, 8.598, 22.311], [5.661, 6.005, 18.266], [2.871, 6.138, 11.976], [7.019, 3.863, 13.614], [9.716, 7.067, 13.877], [-0.354, 3.547, 18.218], [2.422, 10.478, 18.878], [0.946, 4.443, 18.942], [0.493, 8.096, 13.58], [2.308, 7.101, 16.969], [7.852, 3.376, 21.554], [7.074, 9.182, 15.712], [-0.903, 2.272, 19.2]]}, "run_times": ["melt and quench of 2 cells with the learned potential PET-MAD, 64 runs (180 atoms): 2,883 to 8,793 s each on 4 vCPUs (AMD EPYC, Intel Xeon).", "r²SCAN relaxation, 114 runs (180 atoms): 167 to 1,161 s each on 16 vCPUs (AMD EPYC, Intel Xeon).", "HSE06 single point, 4 runs (180 atoms): 916 to 1,909 s each on 16 vCPUs (AMD EPYC, Intel Xeon).", "r²SCAN relaxation (180 atoms): 895 s on 16 vCPUs (AMD EPYC)."]}